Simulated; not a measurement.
{"formula": "NaScB14", "space_group": "Imma", "property": "electric field gradients and quadrupole couplings", "method": {"name": "r²SCAN", "program": "dft", "known_error": "In our tests on 74 crystals, 83 quadrupole couplings of various elements lay typically 10% from the measured ones, and within 25% four times in five, though small ones can be far off."}, "notes": ["The gradients are for atoms at rest. Vzz is the tensor's principal value of largest size. A coupling is the size of eQVzz/h, for the isotope's tabulated quadrupole moment Q (Stone, IAEA, INDC(NDS)-0833, 2021). A site's number counts its element's sites in the structure's order.", "The remaining notes are on the crystal's structure and ground state.", "In an intermetallic compound, boride, carbide or silicide of a transition metal, the gap in r²SCAN can be too wide as well as too narrow."], "caution": "Some of these results are doubtful; see the notes after them.", "values": {"sites": {"Na": {"Vzz_1e21_V_per_m2": 1.18, "asymmetry": 0.53, "isotope": "23Na", "quadrupole_coupling_size_MHz": 2.97, "highest_NQR_line_MHz": 1.56}, "Sc": {"Vzz_1e21_V_per_m2": -9.21, "asymmetry": 0.85, "isotope": "45Sc", "quadrupole_coupling_size_MHz": 49.0, "highest_NQR_line_MHz": 9.69}, "B1": {"Vzz_1e21_V_per_m2": -0.56, "asymmetry": 0.69, "Vzz_axis": "at 53° to its shortest bond (to B)", "isotope": "11B", "quadrupole_coupling_size_MHz": 0.547, "highest_NQR_line_MHz": 0.294}, "B2": {"Vzz_1e21_V_per_m2": 1.61, "asymmetry": 0.68, "Vzz_axis": "at 77° to its shortest bond (to B)", "isotope": "11B", "quadrupole_coupling_size_MHz": 1.58, "highest_NQR_line_MHz": 0.85}, "B3": {"Vzz_1e21_V_per_m2": -1.01, "asymmetry": 0.1, "Vzz_axis": "along b (towards a neighbouring B)", "isotope": "11B", "quadrupole_coupling_size_MHz": 0.994, "highest_NQR_line_MHz": 0.498}, "B4": {"Vzz_1e21_V_per_m2": -0.99, "asymmetry": 0.36, "Vzz_axis": "towards a neighbouring B", "isotope": "11B", "quadrupole_coupling_size_MHz": 0.973, "highest_NQR_line_MHz": 0.497}, "B5": {"Vzz_1e21_V_per_m2": -1.02, "asymmetry": 0.4, "Vzz_axis": "towards a neighbouring B", "isotope": "11B", "quadrupole_coupling_size_MHz": 1.01, "highest_NQR_line_MHz": 0.516}}}, "structure": {"cell": {"a": 6, "b": 10.678, "c": 8.191}, "sites": [["Na", "4e", 0, 0.25, 0.6518], ["Sc", "4c", 0.25, 0.25, 0.25], ["B", "8h", 0, 0.0803, 0.1709], ["B", "8h", 0, 0.1343, 0.3851], ["B", "8h", 0, 0.1655, 0.9739], ["B", "16j", 0.1566, 0.0616, 0.8361], ["B", "16j", 0.2448, 0.0762, 0.0436]], "relaxed_in": "r²SCAN", "starting_structure": "a guess, made by putting other elements into another crystal's structure, and relaxing or resizing it with learned potentials"}, "ground_state": {"method": "r²SCAN", "program": "dft", "energy_above_hull_meV_per_atom": 0, "magnetic_order": "none"}, "notes_on_the_results": {"notes": ["By Löwdin's projections, B2's p orbital along the axis of Vzz holds 0.70 electrons, and the two across it 0.90 each on average; B3's p orbital along the axis of Vzz holds 0.91 electrons, and the two across it 0.75 each on average; B5's p orbital along the axis of Vzz holds 0.90 electrons, and the two across it 0.75 each on average. These counts move charge from anions to cations, so they compare only between sites with like neighbours, and to about 0.03 electron. In our tests such counts followed large changes of a gradient, but not always those of about 10%.", "Where the asymmetry is near 1, Vzz's sign and axis say little."]}, "run_times": {"this_property": ["r²SCAN single point with electric field gradients (32 atoms, 160 k-points): 10 s on 16 vCPUs (Intel Xeon).", "r²SCAN single point (32 atoms, 160 k-points): 9 s on 16 vCPUs (Intel Xeon).", "Together these used 5.1 vCPU-minutes."]}}